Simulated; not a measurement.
{"formula": "Sr5Bi2", "space_group": "C2/c", "property": "relaxed structure and formation energy", "method": {"name": "r²SCAN+rVV10", "program": "our DFT code", "known_error": "On compounds with a large volume per atom in our tests, it missed measured formation enthalpies by 0.06 eV per atom and volumes by 1.7% on average. Its competing phases and elements may have used any of our builds. Put on one zero, their energies agreed within 0.13 meV per atom in nine of ten, but about one magnetic run in fifty ended in another state."}, "notes": ["A learned potential took the relaxation's first steps, and DFT finished it. No distortion of lower symmetry was looked for, except any that an order of spins or orbitals brings, so the crystal may be unstable against one.", "The values with spin–orbit coupling rest on a further run, with no atom moved and the spins started along c. All the others leave it out. In our tests on six compounds, our DFT code and VASP differed by 0.01 eV per atom on average in the coupling's effect on the formation energy.", "The hull is built from a list of measured and predicted phases of these elements, in the same method. Most of those were relaxed by a learned potential and then loosely by DFT, which in a few left the potential's cell as it was.", "Without spin–orbit coupling, which lowers free atoms of Tl, Pb, Bi and Po, the cohesive energy is too high.", "The states at the Fermi level are averaged over about 0.1 eV.", "A label such as Sr1 counts that element's sites, in the structure's order.", "The formation energy is relative to fcc Sr (ferromagnetic in r²SCAN+rVV10, unlike the real metal; the moments lower that metal by about 8 meV per Sr atom) and rhombohedral Bi.", "Our list of phases has no other structure of this formula, so none was compared."], "caution": "Some of these results are doubtful; see the notes after them.", "structure": {"cell": {"a": 18.286, "b": 7.398, "c": 8.882, "beta": 97.21}, "sites": [["Sr", "4e", 0, 0.1067, 0.25], ["Sr", "8f", 0.0903, 0.3851, 0.9232], ["Sr", "8f", 0.2215, 0.0818, 0.3202], ["Bi", "8f", 0.1055, 0.1877, 0.5835]], "relaxed_in": "r²SCAN+rVV10", "before_relaxation": {"source": "a calculated one from the Alexandria database", "space_group": "C2/c", "cell": {"a": 18.217, "b": 7.534, "c": 9.005, "beta": 96.77}, "sites": [["Sr", "4e", 0, 0.1059, 0.25], ["Sr", "8f", 0.0914, 0.3814, 0.9233], ["Sr", "8f", 0.2215, 0.077, 0.3157], ["Bi", "8f", 0.1057, 0.1928, 0.5808]]}}, "values": {"formation_energy_eV_per_atom": -0.769, "energy_above_hull_meV_per_atom": 66, "cohesive_energy_eV_per_atom": 2.89, "band_gap_eV": 0.0, "states_at_fermi_level_per_eV_per_atom": 0.39, "unenhanced_sommerfeld_coefficient_mJ_per_K2_per_mol_of_atoms": 0.92, "density_g_per_cm3": 4.77, "volume_Å3_per_atom": 42.57, "magnetic_order": "ferromagnetic", "kind_of_order_is_decided_in_this_method": false, "net_moment_μB_per_formula_unit": 1.94, "formation_energy_with_spin_orbit_eV_per_atom": -0.754, "band_gap_with_spin_orbit_eV": 0.0, "states_at_fermi_level_with_spin_orbit_per_eV_per_atom": 0.41, "dimensions_of_bonding": 3, "is_polar": false, "nearest_neighbours_Å": {"Sr–Bi": 3.37}, "neighbours": {"Sr1": "4 Bi (2 at 3.37 and 2 at 3.38 Å) and 8 Sr at 4.02 to 4.31 Å", "Sr2": "3 Bi (1 at 3.39, 1 at 3.46 and 1 at 3.86 Å) and 8 Sr at 4.07 to 4.37 Å [1 more Bi at 4.47 Å]", "Sr3": "3 Bi (1 at 3.43, 1 at 3.44 and 1 at 3.60 Å) and 7 Sr at 4.02 to 4.37 Å", "Bi": "8 Sr at 3.37 to 3.86 Å [1 more Sr at 4.47 Å]"}, "lowest_mixture_of_other_formulas": [{"formula": "Sr5Bi3", "space_group": "P6_3/mcm", "share_of_atoms": 0.762, "formation_energy_eV_per_atom": -1.096, "structure_is_from": "the Materials Project"}, {"formula": "Sr", "share_of_atoms": 0.238}], "energy_above_that_mixture_meV_per_atom": 66}, "notes_on_the_results": {"notes": ["The magnetic order is undecided, since a rougher run with opposed spins, which are slight within the atomic spheres, ended near or below parallel spins and wasn't followed up. DFT often gives a metal weak moments that the real one lacks, so this one's may not be real."]}, "run_times": {"relaxation_and_ground_state": ["The learned potential PET-MAD, first guess at the structure, which DFT may not use (14 atoms): 18 s on 4 vCPUs (AMD EPYC).", "Our DFT code, r²SCAN+rVV10 single point (14 atoms, 18 k-points, spin-polarised): 35 s on 4 vCPUs (AMD EPYC).", "Our DFT code, r²SCAN+rVV10 single point, 8 runs (light settings): from 8 s (14 atoms, 100 k-points) to 1.8 min (14 atoms, 100 k-points, spin-polarised) on 16 vCPUs, summing to 5.6 min.", "Our DFT code, r²SCAN+rVV10 relaxation, 4 runs (14 atoms): from 19 s (162 k-points, 2 steps) to 67 s (72 k-points, spin-polarised, 6 steps) on 16 vCPUs (AMD EPYC), summing to 2.4 min.", "Our DFT code, r²SCAN+rVV10 single point with band energies, 2 runs (14 atoms, 162 k-points, spin-polarised): 55 s (bands at 17 k-points) and 66 s (bands at 121 k-points) on 16 vCPUs (AMD EPYC).", "Our DFT code, r²SCAN+rVV10 single point with density of states (14 atoms, 36 k-points, 288-point k-mesh for the density of states, spin-polarised): 31 s on 16 vCPUs (AMD EPYC).", "Our DFT code, r²SCAN+rVV10+SOC single point with density of states (14 atoms, 36 k-points, 288-point k-mesh for the density of states): 2.1 min on 16 vCPUs (AMD EPYC).", "Together these used 3.4 vCPU-hours."]}}